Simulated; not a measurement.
{"formula": "Cu", "space_group": "Fm-3m", "property": "the elastic constants, and the bulk, shear and Young's moduli, in HSE06+D3", "method": {"name": "small strains in HSE06, starting from the crystal as relaxed in HSE06+D3", "program": "dft", "run_in": "HSE06+D3", "as_run": ["The DFT code strained the relaxed crystal in HSE06+D3. Its stresses are corrected for a coarse k-mesh by runs of r²SCAN+rVV10. r²SCAN has next to no gap there, so that correction is rough."], "in_general": "The crystal is relaxed in HSE06, with D3 dispersion if its ground state is in HSE06+D3 or has layers, chains or molecules, and strained slightly along each independent direction, in its magnetic order. Each cell's atoms are relaxed on a coarse k-mesh, and r²SCAN's change of stress on a fine one corrects for that, except in magnetic, correlated or nearly gapless insulators. The moduli are Hill's means at 0 K. The DFT code relaxes the crystal and each strained cell's atoms, and gives the stresses. Our own scripts combine them and fit the constants."}, "caution": "Some of these results are doubtful; see the notes after them.", "structure": {"cell": {"a": 3.547}, "sites": [["Cu", "4a", 0, 0, 0]], "relaxed_in": "HSE06+D3", "starting_structure": "a measured one from the Crystallography Open Database"}, "values": {"bulk_modulus_in_HSE06+D3_in_GPa": 160, "shear_modulus_in_HSE06+D3_in_GPa": 62, "Young's_modulus_in_HSE06+D3_in_GPa": 164}, "notes_on_the_results": {"notes": ["The DFT code strained the relaxed crystal in HSE06+D3. Its stresses are corrected for a coarse k-mesh by runs of r²SCAN+rVV10. r²SCAN has next to no gap there, so that correction is rough.", "Elastic constants in GPa (atoms relaxed under strains of about 2%): C₁₁ = 197, C₁₂ = 142, C₄₄ = 106.", "A polycrystal, by Hill's mean: bulk modulus 160 GPa, shear modulus 61.6 GPa, Young's modulus 164 GPa, Poisson's ratio 0.33. The crystal is so anisotropic that the mean is only a rough guide, since Reuss's and Voigt's bounds put the shear modulus between 49.0 and 74.2 GPa.", "With 5,832 k-points on the coarse mesh in place of 4,096, the bulk and shear moduli are 161 and 65.6 GPa, and single strains' stiffnesses move by up to 22%.", "Held at the hybrid's lattice and not its own, and with its atoms relaxed, r²SCAN+rVV10 gives a bulk modulus of 182 GPa and a shear modulus of 63.2 GPa."], "on_the_method": {"caveats": ["With 5,832 k-points on the coarse mesh in place of 4,096, the bulk and shear moduli are 161 and 65.6 GPa, and single strains' stiffnesses move by up to 22%."]}}, "run_times": {"this_calculation": ["r²SCAN+rVV10 relaxation in a fixed cell for the elastic constants (1 atom, 32×32×32 k-mesh, 1 step): 5 s on 4 vCPUs (AMD EPYC).", "r²SCAN+rVV10 relaxation in a fixed cell for the elastic constants, 2 runs (1 atom, 32×32×32 k-mesh, 1 step): 5 to 7 s each on 16 vCPUs (AMD EPYC).", "HSE06+D3 relaxation in a fixed cell for the elastic constants, 2 runs (1 atom, 16×16×16 k-mesh, 1 step): 66 s to 1.9 min each on 16 vCPUs (AMD EPYC).", "r²SCAN+rVV10 single point for the elastic constants, 6 runs (1 atom): from 2 s (16×16×16 k-mesh) to 13 s (32×32×32 k-mesh) on 4 vCPUs, summing to 37 s.", "HSE06+D3 single point for the elastic constants, 2 runs (1 atom, 18×18×18 k-mesh): 2.2 min each on 16 vCPUs (AMD EPYC).", "Together these used 2.1 vCPU-hours."]}}